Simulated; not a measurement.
{"fragment": "iPr-amd", "formula": "C8H17N2", "abbreviations": {"iPr-amd": "N,N'-diisopropylacetamidinate, C8H17N2"}, "face": "Co(0001)", "about": "Part of a network of reactions for the thermal atomic layer deposition of Co on itself. The slab was cut from the crystal at rev-vdW-DF2's lattice (a = 2.478, c = 4.003 Å), and is 6.0 Å thick, with its lowest 50% of atoms held. It's a magnet in rev-vdW-DF2, with up to 1.7 μB on an atom, and the learned potentials that proposed its structures take no spin. In rev-vdW-DF2's tests of this slab with Cl, CO and an adatom, a finer k-mesh than the energies' moved an energy of adsorption by up to 0.02 eV (1.2%), a wider cell (where the site was the same) by 0.01 eV (0.7%), and more held layers by 0.02 eV (0.9%), where the percentages are of those energies' mean size. r²SCAN+rVV10 makes the clean slab a stronger magnet than rev-vdW-DF2 does (1.80 μB an atom against 1.67), and can stand apart on it: counted from CH₄ and H₂, it puts a C atom 0.67 eV higher, against at most 0.13 on the pure metals without spin.", "method": "Plane-wave PAW DFT. rev-vdW-DF2 made the structures and vibrations, from starts that learned potentials proposed, and r²SCAN+rVV10, optB88-vdW and RPBE are single points on those structures. optB88-vdW is close kin to rev-vdW-DF2, so their agreement shows little, and RPBE has no dispersion, so it binds large fragments too weakly. A star marks what is adsorbed. Each fragment is alone in its cell on a clean face, where a film that grows is crowded and rough. Energies are electronic, with no zero-point energy unless they say so. The slab is Co100, with its lowest 50 atoms held, in a cell of 1.33 nm² by 25 Å, with a dipole correction. Its k-mesh is 2×2 shifted for structures and 2×2 shifted for energies, which are extrapolated from a Gaussian smearing of 0.2 eV. Each energy had a search for lower electronic states. rev-vdW-DF2's also tested for a magnet, and the other methods have spin only where it found one. Free molecules and solids were relaxed in rev-vdW-DF2 too, in cells and meshes of their own, and each method has one cutoff for them and the slab. Atoms count as bonded within 1.22 times the sum of their covalent radii plus 0.1 Å, and hollows of different stacking aren't told apart. Wavenumbers are with the slab held still, so by the reduced mass the stretch of a bond to one of its atoms is too low, by up to about half where that atom is much the lighter.", "search": "The learned potential PET-MAD relaxed 112 starts, which were made by docking it at random sites. It then tried 96 changes to the lowest. Another learned potential relaxed 144 more starts. DFT relaxed 4 of the proposed structures.", "known_errors": ["Against 9 binding energies of H, O and small molecules on Ru, Rh and Ir, derived from measurements, the mean absolute error was 0.33 eV (29% of the mean size) in rev-vdW-DF2, 0.49 (43%) in r²SCAN+rVV10, 0.33 (29%) in optB88-vdW and 0.29 (25%) in RPBE. In rev-vdW-DF2, all of them were too strong. RPBE's error is mostly that of NH₃ and two alkanes, which it binds too weakly or not at all. In rev-vdW-DF2, 7 differences between them of over 0.2 eV (0.61 on average) were 25% off, and 100% had the right sign. So rev-vdW-DF2 missed our pass mark (0.2 eV and 25%, with differences under 50% off and 85% right in sign). Trends between faces are barely tested. No measured case had a halogen, a precursor or a large ligand, or was on Mo or a compound.", "A random 75 early fragments were searched again, about three times as hard and from another seed. In rev-vdW-DF2 that found a state over 0.1 eV lower (3% of a mean formation energy) in 6 of them, by at most 0.8 eV. The larger ones among them had had about 50 to 65 starts on PET-MAD, where later ones have 112."], "first_starts_that_became_something_else_on_PET-MAD": {"CH3CH(CH3)NC(CH2)NCH(CH3)CH3* + H*": 1, "CH3CH(CH3)NC(CH3)NC(CH3)CH3* + H*": 1}, "formation_energy_eV": {"reaction": "8 CH4(g) + 2 NH3(g) → iPr-amd* + 10.5 H2(g)", "rev-vdW-DF2": 5.38, "r²SCAN+rVV10": 6.0, "optB88-vdW": 5.19, "RPBE": 9.09, "range": "3.90 eV, 61% of their mean size (0.81 eV without RPBE)", "signs": "agree"}, "in_rev-vdW-DF2": {"bonded": "N to 2 Co; H to 1 Co; N to 1 Co", "bonds_to_the_slab_Å": {"N6–Co(s)": [2.13, 2.15], "H8–Co(s)": [1.82], "N17–Co(s)": [1.95]}, "own_bonds_Å": {"C1–C5": 1.51, "C5–N6": 1.38, "N6–C7": 1.5, "C7–C9": 1.53, "C7–C13": 1.53, "C5–N17": 1.32, "N17–C18": 1.49, "C18–C20": 1.53, "C18–C24": 1.53}, "bader_charge_e": -0.46, "bader_charges_e": {"C1": 0.02, "C5": 0.97, "N6": -1.07, "C7": 0.32, "C9": 0.01, "C13": 0.01, "N17": -1.11, "C18": 0.32, "C20": 0.02, "C24": 0.02}, "work_function_eV": {"clean": 5.22, "with_it": 3.99}, "d_band_centre_of_the_bonded_atoms_when_clean_eV": -1.39, "moment_of_the_cell_μB": {"clean": 165.6, "with_it": 165.16}, "largest_move_of_a_slab_atom_Å": 0.14, "wavenumbers_cm-1": "59 65 73 84 106 121 142 157 168 173 175 198 220 231 276 280 314 320 395 411 414 438 469 567 571 695 750 788 858 877 894 902 929 932 982 1005 1023 1095 1102 1110 1117 1142 1162 1186 1256 1281 1313 1341 1347 1356 1366 1369 1394 1410 1422 1424 1429 1431 1437 1440 1448 1453 1467 1489 2601 2645 2920 2927 2934 2937 2971 2988 2992 2994 2996 3010 3014 3026 3029 3082 3117", "poses_and_their_eV_above_it_on_the_structures_mesh": [["N to 2 Co; H to 1 Co; N to 1 Co", 0.0], ["C to 1 Co; N to 2 Co (×2)", 0.07], ["N to 2 Co; H to 1 Co; N to 1 Co", 0.09], ["C to 1 Co; N to 2 Co (×2)", 0.41]], "structure_Å": "C1 0.00 0.00 4.13; H2 -1.07 -0.15 4.34; H3 0.32 0.92 4.63; H4 0.55 -0.83 4.58; C5 0.22 0.09 2.64; N6 0.39 -1.04 1.88; C7 0.49 -2.37 2.58; H8 0.54 -3.13 1.75; C9 1.81 -2.61 3.30; H10 2.65 -2.37 2.63; H11 1.94 -2.02 4.22; H12 1.89 -3.67 3.57; C13 -0.76 -2.82 3.36; H14 -0.77 -3.92 3.38; H15 -0.79 -2.46 4.39; H16 -1.67 -2.49 2.84; N17 0.18 1.25 2.03; C18 -0.06 2.54 2.73; H19 -0.18 3.27 1.88; C20 -1.38 2.64 3.51; H21 -1.65 3.71 3.59; H22 -1.32 2.23 4.52; H23 -2.19 2.14 2.96; C24 1.17 3.07 3.47; H25 2.05 3.04 2.80; H26 1.00 4.11 3.76; H27 1.41 2.49 4.37; Co(s) -0.83 -0.96 0.11; Co(s) 1.60 -0.93 0.13; Co(s) 0.39 -3.13 -0.07; Co(s) 0.38 1.29 0.08"}, "run_times": ["a search for a fragment's poses with the learned potential PET-MAD (127 atoms): 1,775 s on 16 vCPUs (Intel Xeon).", "relaxations with a learned potential, and not DFT (127 atoms): 26 s on one shared H100.", "rev-vdW-DF2 relaxation of a slab, 5 runs (100 to 127 atoms): 225 to 2,261 s each on 16 vCPUs (AMD EPYC, Intel Xeon).", "rev-vdW-DF2 single point on a slab, with a search for lower electronic states, 4 runs (100 to 127 atoms): 290 to 685 s each on 16 vCPUs (AMD EPYC, Intel Xeon).", "r²SCAN+rVV10 single point on a slab, with a search for lower electronic states, 2 runs (100 to 127 atoms): 706 to 836 s each on 16 vCPUs (AMD EPYC, Intel Xeon).", "optB88-vdW single point on a slab, with a search for lower electronic states, 2 runs (100 to 127 atoms): 289 to 418 s each on 16 vCPUs (AMD EPYC).", "RPBE single point on a slab, with a search for lower electronic states, 2 runs (100 to 127 atoms): 297 to 971 s each on 16 vCPUs (AMD EPYC, Intel Xeon).", "rev-vdW-DF2 force constants of an adsorbate by finite differences in the DFT code, 5 runs (127 atoms): 1,572 to 5,531 s each on 16 vCPUs (AMD EPYC, Intel Xeon)."]}